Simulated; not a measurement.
{"reaction": "Si(OiPr)4 → Si(OiPr)3 + OiPr", "what": "Loss of OiPr from tetraisopropoxysilane as a radical, in the gas", "ligands": {"OiPr": "isopropoxo"}, "about": "Each species is calculated as one uncharged molecule in vacuum, in its lowest form found, whatever its form in a real solid, liquid or vapour. Molecules are chosen to fill series, and some have never been made.", "series": ["Loss of OiPr from M(OiPr)4 as a radical, in the gas", "Loss of X from Si(OiPr)3X as a radical, in the gas", "Loss of X from SiX4 as a radical, in the gas", "Loss of OiPr from Si(OiPr)3Z as a radical, in the gas", "Loss of OiPr from Si(OiPr)Z3 as a radical, in the gas", "Loss of OiPr from Si(OiPr)ₙ(NMe2)₄₋ₙ as a radical, in the gas", "Loss of OiPr from Si(OiPr)ₙCl₄₋ₙ as a radical, in the gas"], "method": {"program": "The DFT code, in Gaussian basis sets, with all electrons and scalar relativity (X2C).", "structures": "Shapes, conformers and spins were searched with the learned potential OrbMol-v2. The lowest few of each spin were then relaxed in PBE0-D3(BJ), which also gave the harmonic vibrations. That used x2c-TZVPPall on C and H, and the energies' basis on other atoms.", "energies": "Single points on those structures, each with a search for lower electronic states, in x2c-TZVPPall (quadruple zeta from K on) with added diffuse functions, and with no counterpoise correction. Open shells are unrestricted, and so is a singlet where that lowers it. Each species has the spin that is lowest in ωB97M-V, which is the main method. ωB97M(2) is a double hybrid.", "CCSD(T)": "On restricted Hartree–Fock orbitals, in x2c-TZVPPall, plus MP2's change on going to x2c-QZVPPall with added diffuse functions. Hf to Hg instead have cc-pwCVTZ-PP and cc-pwCVQZ-PP, with core potentials. The valence is correlated, with any shells just under it, and the rest is frozen. It isn't extrapolated to a complete basis.", "thermal_terms": "An ideal gas at 1 bar, of rigid rotors with PBE0-D3(BJ)'s unscaled harmonic vibrations. The entropy of modes under about 100 cm⁻¹ is damped by Grimme's formula. Only one conformer counts, so entropies and free energies of floppy molecules are rough. All the methods share these terms, and the spin–orbit shift.", "charges_and_bond_orders": "Intrinsic charges and spin populations come from the DFT code's own form of intrinsic atomic orbitals, and bond orders are Wiberg–Mayer indices in similar orbitals.", "spin_orbit_coupling": "Only degenerate radicals' first-order lowering is counted, from their PBE0 orbitals, or for a free atom from the DFT code's built-in PBE atom."}, "check_against_measurements": "This reaction counts as unchecked, as the check had too few cases like it. On 36 measured main-group bond enthalpies (nearly all to H, halogens or alkyls, and none of them to Ga or In), ωB97M-V is off by a mean of 10 kJ/mol (3.1%), and passes the marks that were set beforehand.", "check_of_the_search": "Of 139 random reactions that were searched again, with 2.5 times the effort and other random starts, 0 of 263 species and 2 of 32 saddles came out over 4 kJ/mol lower. The largest fall in a barrier was 41 kJ/mol (13%). The reaction enthalpies moved by a mean of 0.1 kJ/mol (0.04%). That leaves out 1 whose repeat hadn't ended.", "products_less_reactants": {"enthalpy_at_298_K_kJ_per_mol": {"ωB97M-V": 537.7, "PBE0-D3(BJ)": 502.9, "r²SCAN-D4": 496.7, "ωB97M(2)": 535.4, "CCSD(T)": 540.3}, "agreement": "The 5 values agree on its sign. They span 44 kJ/mol, or 8% of ωB97M-V's.", "its_parts_kJ_per_mol": {"ωB97M-V electronic energy": 551.3, "spin–orbit shift": 0.0, "PBE0-D3(BJ) zero-point energy": -15.0, "heating to 298 K": 1.3}, "PBE0-D3(BJ)_entropy_at_298_K_J_per_mol_K": 217, "ωB97M-V_Gibbs_energy_at_1_bar_kJ_per_mol": {"298 K": 473, "500 K": 427, "700 K": 380}, "D3(BJ)_dispersion's_part_of_PBE0's_value_kJ_per_mol": 17.1}, "the_broken_bond_in_PBE0-D3(BJ)": {"ligand": "OiPr", "distances_Å": {"Si–O": 1.626}, "bond_order": 0.77, "relaxed_force_constant_N_per_m": 497, "ligand's_intrinsic_charge_e": -0.45, "ligand's_Bader_charge_e": -0.82, "electronic_energy_to_part_the_unrelaxed_fragments_kJ_per_mol": 525, "their_relaxation_afterwards_kJ_per_mol": {"the rest": -3, "the ligand": -7}}, "ceilings_on_the_rate": {"method": "A rough ceiling, as no path was searched: the equilibrium constant, times the rate at which the two products would rejoin if every collision of hard spheres 5 Å across did so, and at most kT/h. A barrier to rejoining, a change of spin or the need to line up makes the real rate lower, perhaps by powers of ten. It's the forward rate alone, in the high-pressure limit, so a small molecule at a reactor's pressure can be far slower, and a surface far faster. The rates aren't checked against measurements, and an error of 10 kJ/mol changes one 8-fold at 300 °C. The methods share their entropies, whose error can be tenfold too, and isn't in the spread.", "200 °C": {"log10_of_the_rate_per_s": {"ωB97M-V": -38.0, "PBE0-D3(BJ)": -34.2, "r²SCAN-D4": -33.5, "ωB97M(2)": -37.8, "CCSD(T)": -38.3}, "spread_across_methods_in_powers_of_ten": 4.8, "in_ωB97M-V": {"set_by": "the products' parting", "ΔH_kJ_per_mol": 537, "log10_of_the_prefactor_of_exp(−ΔH/RT)_per_s": 21.2}}, "300 °C": {"log10_of_the_rate_per_s": {"ωB97M-V": -27.6, "PBE0-D3(BJ)": -24.5, "r²SCAN-D4": -23.9, "ωB97M(2)": -27.4, "CCSD(T)": -27.9}, "spread_across_methods_in_powers_of_ten": 4.0, "in_ωB97M-V": {"set_by": "the products' parting", "ΔH_kJ_per_mol": 536, "log10_of_the_prefactor_of_exp(−ΔH/RT)_per_s": 21.2}}, "400 °C": {"log10_of_the_rate_per_s": {"ωB97M-V": -20.3, "PBE0-D3(BJ)": -17.6, "r²SCAN-D4": -17.1, "ωB97M(2)": -20.1, "CCSD(T)": -20.5}, "spread_across_methods_in_powers_of_ten": 3.4, "in_ωB97M-V": {"set_by": "the products' parting", "ΔH_kJ_per_mol": 535, "log10_of_the_prefactor_of_exp(−ΔH/RT)_per_s": 21.2}}}, "species": [{"species": "Si(OiPr)4", "name": "tetraisopropoxysilane", "formula": "C12H28O4Si", "spin": "singlet", "starts_relaxed": {"by the learned potential": 48, "by DFT, until clearly higher": 2}, "in_PBE0-D3(BJ)": {"bonds_to_the_centre": [{"ligand": "OiPr", "count": 4, "distances_Å": {"Si–O": 1.626}, "bond_order": 0.77, "relaxed_force_constant_N_per_m": 497, "ligand's_intrinsic_charge_e": -0.45}], "angles_degrees": {"O–Si–O": [108, 113]}, "centre's_charge_e": {"intrinsic": 1.8, "Bader": 3.27}, "dipole_moment_D": 0.0, "highest_filled_level_eV": -7.96, "orbital_gap_eV": 7.76, "zero_point_energy_kJ_per_mol": 1042.8, "entropy_at_298_K_J_per_mol_K": 653, "strongest_harmonic_infrared_bands_[cm⁻¹,km/mol]": [[1073, 437], [1084, 650], [1152, 444], [1200, 157], [1411, 164]], "atoms_Å": "Si 0.000 0.000 0.000; C -0.275 -3.445 0.808; C -0.420 -2.140 1.561; C -1.358 -2.247 2.743; O -0.934 -1.145 0.678; H 0.123 -4.225 1.461; H 0.401 -3.320 -0.038; H -1.248 -3.770 0.433; H 0.569 -1.827 1.920; H -1.001 -2.995 3.453; H -1.438 -1.289 3.259; H -2.355 -2.538 2.404; C -1.536 1.071 -3.303; C -1.724 0.263 -2.038; C -3.168 0.205 -1.589; O -0.937 0.862 -1.011; H -0.485 1.092 -3.594; H -1.867 2.099 -3.142; H -2.115 0.645 -4.124; H -1.366 -0.760 -2.215; H -3.541 1.213 -1.398; H -3.254 -0.379 -0.672; H -3.792 -0.256 -2.357; C 2.548 -0.691 -2.728; C 2.298 -0.048 -1.382; C 3.516 -0.074 -0.484; O 1.233 -0.751 -0.747; H 3.354 -0.180 -3.257; H 2.830 -1.738 -2.595; H 1.650 -0.654 -3.345; H 1.997 0.996 -1.539; H 3.827 -1.106 -0.307; H 4.347 0.464 -0.945; H 3.288 0.391 0.475; C -0.068 3.317 1.267; C -0.155 1.927 1.860; C 0.339 1.866 3.288; O 0.638 1.034 1.079; H 0.968 3.662 1.276; H -0.426 3.311 0.237; H -0.673 4.020 1.843; H -1.202 1.595 1.832; H -0.245 2.530 3.927; H 1.386 2.173 3.334; H 0.263 0.851 3.679"}}, {"species": "Si(OiPr)3", "name": "triisopropoxosilicon", "formula": "C9H21O3Si", "spin": "doublet", "⟨S²⟩_in_ωB97M-V": 0.751, "starts_relaxed": {"by the learned potential": 48, "by DFT, until clearly higher": 2}, "in_PBE0-D3(BJ)": {"bonds_to_the_centre": [{"ligand": "OiPr", "count": 2, "distances_Å": {"Si–O": 1.631}, "bond_order": 0.83, "relaxed_force_constant_N_per_m": 456, "ligand's_intrinsic_charge_e": -0.44}, {"ligand": "OiPr", "count": 1, "distances_Å": {"Si–O": 1.644}, "bond_order": 0.82, "relaxed_force_constant_N_per_m": 430, "ligand's_intrinsic_charge_e": -0.45}], "angles_degrees": {"O–Si–O": [106, 107, 114]}, "centre's_charge_e": {"intrinsic": 1.32, "Bader": 2.46}, "centre's_intrinsic_spin_population": 0.76, "dipole_moment_D": 1.22, "highest_filled_level_eV": -5.6, "orbital_gap_eV": 3.92, "zero_point_energy_kJ_per_mol": 779.8, "entropy_at_298_K_J_per_mol_K": 569, "strongest_harmonic_infrared_bands_[cm⁻¹,km/mol]": [[1043, 160], [1059, 613], [1147, 404], [3050, 110], [3134, 193]], "atoms_Å": "Si 0.000 0.000 0.000; C -2.018 -2.188 -1.546; C -0.788 -2.522 -0.727; C -0.916 -3.841 -0.002; O -0.560 -1.510 0.259; H -1.899 -1.229 -2.053; H -2.898 -2.132 -0.903; H -2.190 -2.955 -2.303; H 0.083 -2.554 -1.390; H -0.021 -4.043 0.587; H -1.774 -3.819 0.673; H -1.056 -4.657 -0.714; C -2.377 3.062 0.481; C -2.051 1.623 0.810; C -3.286 0.749 0.880; O -1.171 1.136 -0.201; H -3.037 3.490 1.238; H -2.877 3.121 -0.487; H -1.467 3.661 0.435; H -1.534 1.587 1.777; H -3.804 0.754 -0.081; H -3.017 -0.280 1.122; H -3.972 1.117 1.645; C 0.258 1.283 -3.306; C 1.233 1.107 -2.162; C 2.656 0.901 -2.631; O 0.850 -0.035 -1.397; H 0.266 0.397 -3.944; H -0.752 1.431 -2.923; H 0.530 2.149 -3.913; H 1.191 1.997 -1.523; H 2.995 1.759 -3.215; H 2.718 0.009 -3.258; H 3.327 0.771 -1.782"}}, {"species": "OiPr", "name": "isopropoxyl radical", "formula": "C3H7O", "smiles": "CC(C)[O]", "spin": "doublet", "⟨S²⟩_in_ωB97M-V": 0.754}], "run_times": ["search over shapes, conformers and spins, with the learned potential OrbMol-v2, 3 runs (11 to 45 atoms): 14 to 447 s each on 4 vCPUs (AMD EPYC).", "PBE0-D3(BJ) relaxations and vibrations, in the DFT code, 2 runs (34 to 45 atoms): 269 to 431 s each on 16 vCPUs (AMD EPYC).", "single points in four functionals, with PBE0's charges and bond orders, in the DFT code, 2 runs (34 to 45 atoms): 139 to 332 s each on 16 vCPUs (AMD EPYC).", "PBE0-D3(BJ) relaxations and vibrations, in the DFT code (11 atoms): 35 s on 4 vCPUs (AMD EPYC).", "single points in four functionals, with PBE0's charges and bond orders, in the DFT code (11 atoms): 49 s on 4 vCPUs (AMD EPYC).", "CCSD(T) in a triple-zeta basis, and MP2 in a quadruple-zeta one, in the DFT code, 2 runs (34 to 45 atoms): 165 to 180 s each on one H200.", "CCSD(T) in a triple-zeta basis, and MP2 in a quadruple-zeta one, in the DFT code (11 atoms): 95 s on 8 vCPUs (AMD EPYC).", "PBE0-D3(BJ) single points of the two unrelaxed fragments, in the DFT code (34 atoms): 11 s on 16 vCPUs (AMD EPYC)."]}